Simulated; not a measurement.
{"formula": "Cs2TeI6", "space_group": "Fm-3m", "property": "band gap", "method": {"name": "HSE06, without phonons or spin–orbit coupling, but for the values that name the coupling", "program": "dft", "known_error": "In our tests on 150 semiconductors to which it gave 1 to 4 eV, HSE06 missed the measured gap by 0.3 eV on average, and was up to about 1 eV too narrow in ionic ones."}, "notes": ["The change that spin–orbit coupling makes to the gap is from HSE06 made self-consistent with it.", "In our tests on 16 gaps under 4 eV, HSE06 with the coupling was 0.2 eV narrower than measured on average, and it can be 1 eV narrower in an ionic crystal."], "values": {"band_gap_eV": 1.77, "gap_type": "indirect", "valence_top_at": "W", "conduction_bottom_at": "L", "least_direct_gap_eV": 2.13, "least_direct_gap_at": "L", "band_gap_with_spin_orbit_eV": 1.57, "least_direct_gap_with_spin_orbit_eV": 1.84}, "measured": ["The measured optical gap is about 1.59 eV, the onset of absorption, at an unstated temperature, by diffuse reflectance, on a powder, taken here to be of the form with space group Fm-3m (Maughan et al., Journal of the American Chemical Society, 2016).", "A measured optical gap includes the effect of vibrations, which usually narrow it, by as much as 1 eV in the widest gaps. The exciton's binding lowers it too, and only some calculations include that. It can lie above a calculated one where the gap is indirect or forbidden, or where it is read from a Tauc plot, which depends on the kind of transition that is assumed.", "Measured: band gap 1.5 eV (indirect).", "Measured: optical gap 1.52 eV (optical).", "Measured: optical gap 1.59 eV (approximate, UV-visible diffuse reflectance)."], "structure": {"cell": {"a": 11.683}, "sites": [["Cs", "8c", 0.25, 0.25, 0.25], ["Te", "4a", 0, 0, 0], ["I", "24e", 0.252, 0, 0]], "relaxed_in": "r²SCAN+rVV10", "starting_structure": "a calculated one from the Materials Project"}, "ground_state": {"method": "r²SCAN+rVV10", "program": "dft", "energy_above_hull_meV_per_atom": 0, "band_gap_eV": 1.46, "band_gap_with_spin_orbit_eV": 1.23, "magnetic_order": "none"}, "run_times": {"this_property": ["HSE06 single point with band energies, 2 runs (9 atoms, bands at 1 k-point): 10 s (2×2×2 k-mesh) and 51 s (4×4×4 k-mesh) on 16 vCPUs.", "HSE06+SOC single point with band energies (9 atoms, 2×2×2 k-mesh, bands at 1 k-point): 68 s on 16 vCPUs (AMD EPYC).", "Together these used 34 vCPU-minutes."]}}